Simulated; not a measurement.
{"formula": "SrMgSi", "space_group": "P6_3/mmc", "property": "electric field gradients and quadrupole couplings", "method": {"name": "r²SCAN", "program": "dft", "known_error": "In our tests on 74 crystals, 83 quadrupole couplings of various elements lay typically 10% from the measured ones, and within 25% four times in five, though small ones can be far off."}, "notes": ["The gradients are for atoms at rest. Vzz is the tensor's principal value of largest size. A coupling is the size of eQVzz/h, for the isotope's tabulated quadrupole moment Q (Stone, IAEA, INDC(NDS)-0833, 2021)."], "caution": "The crystal's structure or ground state is in some doubt; see the notes after the results.", "values": {"sites": {"Sr": {"Vzz_1e21_V_per_m2": -0.6, "asymmetry": 0.0, "isotope": "87Sr", "quadrupole_coupling_size_MHz": 4.41, "highest_NQR_line_MHz": 0.735}, "Mg": {"Vzz_1e21_V_per_m2": 3.73, "asymmetry": 0.0, "Vzz_axis": "along c", "isotope": "25Mg", "quadrupole_coupling_size_MHz": 18.0, "highest_NQR_line_MHz": 5.39}, "Si": {"Vzz_1e21_V_per_m2": 0.9, "asymmetry": 0.0}}}, "structure": {"cell": {"a": 4.623, "c": 8.689}, "sites": [["Sr", "2a", 0, 0, 0], ["Mg", "2c", "1/3", "2/3", 0.25], ["Si", "2d", "1/3", "2/3", 0.75]], "relaxed_in": "r²SCAN", "starting_structure": "a calculated one from the Open Quantum Materials Database"}, "ground_state": {"method": "r²SCAN", "program": "dft", "energy_above_hull_meV_per_atom": 74, "magnetic_order": "none"}, "notes_on_the_results": {"notes": ["The remaining notes are on the crystal's structure and ground state.", "The crystal lies 74 meV per atom above another structure of this formula, one built by analogy with a form of BaMgSi, in space group P4/nmm.", "Another structure of this formula, one from the Materials Project in space group Pnma, lies 62 meV per atom below the crystal.", "In r²SCAN, a gap as narrow as this crystal's is often half the real one, or less."]}, "run_times": {"this_property": ["r²SCAN single point with electric field gradients (6 atoms, 320 k-points): 7 s on 4 vCPUs (Intel Xeon)."]}}